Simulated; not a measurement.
{"formula": "LiTl2UCl6", "space_group": "P2_1/c", "property": "magnetic ground state among collinear orders", "method": {"name": "r²SCAN+U (U = 1 eV on uranium)", "program": "dft", "known_error": "On oxides and halides of Ce and uranium we have tested it on only two measured magnets, which are too few to give its error."}, "notes": ["The moments are spins alone, and a site's is that within a sphere whose radius is about 0.4 of its atom's shortest bond.", "The values with spin–orbit coupling rest on a further run, with no atom moved and the spins started along c. All the others leave it out. A small change in an actinide's spin doesn't show that the coupling matters little.", "The moments on uranium are the spins alone, without the orbital moment, which opposes the spin and is usually as large or larger. The real moments on uranium, and their order, may be quite different, or they may vanish.", "In our tests on UO₂, CeO₂ and CeF₃, the gap in r²SCAN+U was about 1 to 3 eV too narrow (against the measured gaps in Chen and Kaltsoyannis, J. Phys. Chem. C 126, 11426, 2022; Lukens et al., Chemical Science, 2023; and Itoh et al., Journal of Luminescence, 2009).", "With spin–orbit coupling a gap in r²SCAN+U is usually too narrow, so it needn't be nearer the real one than the gap without."], "caution": "Some of these results are doubtful; see the notes after them.", "structure": {"cell": {"a": 7.27, "b": 7.504, "c": 12.646, "beta": 124.64}, "sites": [["Li", "2a", 0, 0, 0], ["Tl", "4e", 0.2307, 0.0612, 0.7472], ["U", "2d", 0.5, 0, 0.5], ["Cl", "4e", 0.152, 0.2092, 0.4591], ["Cl", "4e", 0.2507, 0.6974, 0.459], ["Cl", "4e", 0.3225, 0.0145, 0.2407]], "relaxed_in": "r²SCAN+U (U = 1 eV on uranium)", "starting_structure": "a calculated one from the Alexandria database"}, "values": {"magnetic_order": "ferromagnetic", "kind_of_order_is_decided_in_this_method": false, "net_moment_μB_per_formula_unit": 3.0, "magnetisation_T": 0.12, "site_moments_μB": {"U": 2.71}, "with_spin_orbit": {"sizes_of_spin_moments_μB": {"U": 2.6}, "net_spin_moment_μB_per_formula_unit": 2.9}, "without_it_on_the_same_k_points": {"sizes_of_spin_moments_μB": {"U": 2.71}, "net_spin_moment_μB_per_formula_unit": 3.0}, "list_of_orders": [{"order": "parallel spins", "energy_meV_per_magnetic_atom": 0}, {"order": "spins opposed in all of the U–U pairs at 7.27 Å and none at 7.35 Å", "energy_meV_per_magnetic_atom": 0.1}, {"order": "spins opposed in all of the U–U pairs at 7.27 Å and all at 7.35 Å", "energy_meV_per_magnetic_atom": 0.1}, {"order": "spins opposed in none of the U–U pairs at 7.27 Å and half at 7.35 Å", "energy_meV_per_magnetic_atom": 0.1}]}, "ground_state": {"method": "r²SCAN+U", "program": "dft", "energy_above_hull_meV_per_atom": 39}, "notes_on_the_results": {"notes": ["By their coarse meshes of k-points, the list's energies can be several meV off.", "The magnetic order is undecided, since the lowest states are too close to rank with confidence. One of them has opposed spins and no net moment, and the values are for another. The spins lie 7.3 Å or more apart and hardly couple, so they would be paramagnetic at all but the lowest temperatures.", "This is the lowest state found from seven collinear starts. The list's distances and energies, per U, are from rougher runs with fewer k-points, on the structure relaxed from parallel spins. The gap depends on the order: in r²SCAN+U and on the same k-points, another state, with opposed spins and no net moment, has a gap that is 0.05 eV wider. The list leaves out further states, from +0.1 up.", "The electrons with a U may settle in several states, and this is the lowest that a search found in this cell."]}}